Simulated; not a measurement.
{"formula": "LuOBr", "space_group": "P4/nmm", "property": "infrared spectrum", "method": {"name": "r²SCAN+rVV10, from the harmonic vibrations at Γ and the Born charges, with the response to a field in r²SCAN", "program": "dft", "known_error": "In our tests of r²SCAN on 200 measured infrared and Raman lines of 41 crystals, half of the frequencies were within 1.6% and nine in ten within 7%, soft ones worst, but no intensity was compared with a measurement."}, "notes": ["By symmetry, the optical modes are 2A1g + B1g + 3Eg, seen in Raman spectra alone; and 2A2u + 2Eu, seen in infrared spectra alone.", "Only a few kinds of bond are examined in naming a mode's motion, so it may also stretch others.", "The lines are at their harmonic, transverse frequencies. Stability away from Γ wasn't calculated. Intensities are areas, averaged over directions and for a mole of the formula as it's written. A relative one has the largest as 100, and is null where symmetry forbids the line. Brackets give the direction of the field that is absorbed. Only the main shares of the kinetic energy are given.", "The remaining notes are on the crystal's structure and ground state.", "A real form can lie above another if it is made at high pressure or temperature. DFT can also misrank two forms, as r²SCAN puts rutile above anatase, and hcp Co above bcc.", "The gap in r²SCAN+rVV10 is typically 20 to 30% too narrow, by our tests."], "values": {"infrared_active_lines": 4, "strongest_line_cm-1": 397, "its_intensity_km_per_mol": 1074, "total_intensity_km_per_mol": 1458, "highest_polar_longitudinal_frequency_cm-1": 599, "lines": [{"frequency_cm-1": 65, "symmetry": "Eu (⊥ c)", "relative_intensity": 9, "raman_active": false, "kinetic_energy": "Br 70%, Lu 28%"}, {"frequency_cm-1": 72, "symmetry": "Eg", "relative_intensity": null, "raman_active": true, "kinetic_energy": "Br 100%"}, {"frequency_cm-1": 115, "symmetry": "Eg", "relative_intensity": null, "raman_active": true, "kinetic_energy": "Lu 99%"}, {"frequency_cm-1": 129, "symmetry": "A1g", "relative_intensity": null, "raman_active": true, "kinetic_energy": "Br 87%"}, {"frequency_cm-1": 132, "symmetry": "A2u (∥ c)", "relative_intensity": 2, "raman_active": false, "kinetic_energy": "Br 70%, Lu 29%"}, {"frequency_cm-1": 191, "symmetry": "A1g", "relative_intensity": null, "raman_active": true, "kinetic_energy": "Lu 87%"}, {"frequency_cm-1": 397, "symmetry": "Eu (⊥ c)", "relative_intensity": 100, "raman_active": false, "kinetic_energy": "O 93%", "motion": "stretches Lu–O"}, {"frequency_cm-1": 403, "symmetry": "B1g", "relative_intensity": null, "raman_active": true, "kinetic_energy": "O 100%", "motion": "stretches Lu–O"}, {"frequency_cm-1": 543, "symmetry": "A2u (∥ c)", "relative_intensity": 24, "raman_active": false, "kinetic_energy": "O 94%", "motion": "stretches Lu–O"}, {"frequency_cm-1": 585, "symmetry": "Eg", "relative_intensity": null, "raman_active": true, "kinetic_energy": "O 99%", "motion": "stretches Lu–O"}]}, "structure": {"origin_choice": 2, "cell": {"a": 3.743, "c": 8.298}, "sites": [["Lu", "2c", 0.25, 0.25, 0.1334], ["O", "2a", 0.75, 0.25, 0], ["Br", "2c", 0.25, 0.25, 0.67]], "relaxed_in": "r²SCAN+rVV10", "starting_structure": "a measured one from the Crystallography Open Database"}, "ground_state": {"method": "r²SCAN+rVV10", "program": "dft", "energy_above_hull_meV_per_atom": 13, "magnetic_order": "none"}, "notes_on_the_results": {"notes": ["The Born charges, as means over directions and each element's atoms, are 3.73 for Lu, −2.49 for O and −1.25 for Br. A line's dipole needn't follow from the mean Born charges, since their principal values run from 2.80 to 4.20 for Lu and from −1.44 to −0.86 for Br.", "The remaining notes are on the crystal's structure and ground state.", "The crystal lies 13 meV per atom above another structure of this formula, one from Alexandria in space group R-3m."]}, "run_times": {"this_property": ["r²SCAN+rVV10 finite-difference Γ-point phonons with their ground state (6 atoms, 72 k-points): 38 s on 4 vCPUs (AMD EPYC).", "r²SCAN DFPT permittivity and Born charges with their ground state (6 atoms, 72 k-points, further k-points of its own for the field's response): 22 s on 4 vCPUs (AMD EPYC).", "Together these used 4.0 vCPU-minutes."]}}